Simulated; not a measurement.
{"formula": "Bi2MgTe4", "space_group": "R-3m", "property": "relaxed structure and formation energy", "method": {"name": "r²SCAN+rVV10", "program": "dft", "known_error": "On layered crystals in our tests, it missed measured formation enthalpies by 0.08 eV per atom and volumes by 1.9% on average. Its competing phases and elements may have used any of our builds. Put on one zero, their energies agreed within 0.13 meV per atom in nine of ten, but about one magnetic run in fifty ended in another state."}, "notes": ["A learned potential took the relaxation's first steps, and DFT finished it. No distortion of lower symmetry was looked for, except any that an order of spins or orbitals brings, so the crystal may be unstable against one.", "The values with spin–orbit coupling rest on a further run, with no atom moved. All the others leave it out. In our tests on four compounds of Pb, formation energies lay 0.12 eV per atom below measured enthalpies on average without the coupling, and 0.03 below with it.", "The hull is built from a list of measured and predicted phases of these elements, in the same method. Most of those were relaxed by a learned potential and then loosely by DFT, which in a few left the potential's cell as it was.", "Without spin–orbit coupling, which lowers free atoms of Tl, Pb, Bi and Po, the cohesive energy is too high.", "A label such as Te1 counts that element's sites, in the structure's order.", "Its two gaps alone don't show whether spin–orbit coupling has inverted the bands.", "Without spin–orbit coupling, the gap in r²SCAN+rVV10 of a compound of Pb, Bi or Po can be far wider than the real one, as it is in PbTe and Bi₂Te₃.", "With spin–orbit coupling a gap in r²SCAN+rVV10 is usually too narrow, unless the bands are inverted, so it needn't be nearer the real one than the gap without."], "values": {"formation_energy_eV_per_atom": -0.476, "energy_above_hull_meV_per_atom": 9, "cohesive_energy_eV_per_atom": 2.89, "band_gap_eV": 1.03, "gap_is_direct": true, "least_direct_gap_eV": 1.03, "density_g_per_cm3": 6.94, "volume_Å3_per_atom": 32.58, "magnetic_order": "none", "formation_energy_with_spin_orbit_eV_per_atom": -0.417, "band_gap_with_spin_orbit_eV": 0.07, "least_direct_gap_with_spin_orbit_eV": 0.07, "dimensions_of_bonding": 2, "is_polar": false, "nearest_neighbours_Å": {"Mg–Te": 2.98, "Bi–Te": 3.04}, "neighbours": {"Bi": "6 Te (3 at 3.04 and 3 at 3.28 Å) [BiTe₆ octahedron, angles 83 to 93°]", "Mg": "6 Te at 2.98 Å [MgTe₆ octahedron, angles 86 to 94°]", "Te1": "3 Bi at 3.04 Å", "Te2": "3 Mg at 2.98 Å and 3 Bi at 3.28 Å"}, "lowest_mixture_of_other_formulas": [{"formula": "Bi2Te3", "space_group": "R-3m", "share_of_atoms": 0.714, "formation_energy_eV_per_atom": -0.268, "structure_is_from": "the Materials Project"}, {"formula": "MgTe", "space_group": "P6_3mc", "share_of_atoms": 0.286, "formation_energy_eV_per_atom": -1.029, "structure_is_from": "the Materials Project"}], "energy_above_that_mixture_meV_per_atom": 9}, "structure": {"cell": {"a": 4.347, "c": 41.814}, "sites": [["Bi", "6c", 0, 0, 0.4224], ["Mg", "3a", 0, 0, 0], ["Te", "6c", 0, 0, 0.1301], ["Te", "6c", 0, 0, 0.2947]], "relaxed_in": "r²SCAN+rVV10", "before_relaxation": {"source": "a calculated one, made by putting other elements into a structure from the Materials Project or the Crystallography Open Database and relaxing it with the learned potential PET-OMat", "space_group": "R-3m", "cell": {"a": 4.434, "c": 41.852}, "sites": [["Bi", "6c", 0, 0, 0.4219], ["Mg", "3a", 0, 0, 0], ["Te", "6c", 0, 0, 0.1288], ["Te", "6c", 0, 0, 0.295]]}}, "notes_on_the_results": {"notes": ["Through its 6 Te, Bi shares edges with 6 Bi and 3 Mg, and corners with 3 Mg. Through its 6 Te, Mg shares edges with 6 Bi and 6 Mg, and corners with 6 Bi.", "The strongest bonds, judged by their lengths, form layers, and the shortest contact between those is Te–Te at 3.96 Å.", "The formation energy is relative to rhombohedral Bi, hcp Mg and trigonal Te.", "Another structure of this formula, one from Alexandria in space group R-3m too, lies 3 meV per atom above the crystal, which counts as a tie, and has nearly the same volume.", "No moments survive from a start with parallel spins.", "The band gap is direct, at Γ."]}, "run_times": {"relaxation_and_ground_state": ["The learned potential PET-MAD, first guess at the structure, which DFT may not use (7 atoms): 17 s on 4 vCPUs (AMD EPYC).", "r²SCAN+rVV10 single point, 2 runs (7 atoms, 49 k-points): 6 s and 11 s (spin-polarised) on 4 vCPUs (Intel Xeon).", "r²SCAN+rVV10 relaxation, 2 runs (7 atoms): 12 s (49 k-points, 7 steps) and 12 s (196 k-points, 6 steps) on 4 vCPUs.", "r²SCAN+rVV10 single point with band energies (7 atoms, 49 k-points, bands at 41 k-points): 3 s on one H100 GPU.", "r²SCAN+rVV10 single point with band energies (7 atoms, 49 k-points, bands at 45 k-points): 10 s on 4 vCPUs (Intel Xeon Gold 6455B).", "r²SCAN+rVV10 single point with band energies (7 atoms, 49 k-points, bands at 24 k-points): 4 s on 16 vCPUs (AMD EPYC).", "r²SCAN+rVV10+SOC single point with band energies (7 atoms, 49 k-points, bands at 8 k-points): 13 s on 4 vCPUs (AMD EPYC 9R45).", "r²SCAN+rVV10+SOC single point with band energies (7 atoms, 49 k-points, with a search for the band edges over many further k-points): 10 s on 16 vCPUs (AMD EPYC).", "Together these used 9.1 vCPU-minutes and 3 s of an H100."]}}